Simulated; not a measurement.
{"material": "amorphous Al₂Ti₂O₇ on InAs", "family": "amorphous insulators on silicon, germanium and other cubic channels", "design": {"channel": "InAs", "host": "Ti", "guest": "Al", "share": 0.5, "nitrogen": 0}, "what": "band alignment of amorphous Al₂Ti₂O₇ and InAs(001), as the mean of 10 stacks", "method": "A stack is periodic, with two abrupt interfaces on InAs(001), and has no native oxide, interlayer, hydrogen or fixed charge. Both of the channel's faces end in In. The insulator has just enough extra anions to take the electrons of the faces' cut bonds. The insulator was melted and quenched between the faces by the learned potential PET-MAD, with every mass set to 25 u, under restraints that keep the channel whole, its back bonds free of anions, the anions apart and the film unpolarised. Then r²SCAN relaxed it for up to about eight steps at one k-point, with the channel's inner planes held, and lined up the two sides by the potentials at their atoms. The insulator's edges are medians over 6 cells of the glass alone, which PET-MAD quenched and r²SCAN relaxed. They are from PBE0 with 1/ε∞ of exact exchange, in one snapshot of PET-MAD's zero-point and 300 K vibrations. The channel's edges are HSE06's at r²SCAN's lattice, with the valence edge raised as spin–orbit coupling raises r²SCAN's. The code is our DFT code, but for the channel's lattice and spin–orbit shift and the glass's ε∞, which are VASP's. The optical permittivity is from r²SCAN in VASP.", "check_against_measurements": {"summary": "This method failed its check, against internal photoemission from one group on 12 channels and photoemission from seven groups on silicon. Between channels, a change in the insulator's conduction edge over the channel's valence edge was 0.68 eV off (root mean square), where 0.5 was allowed and predicting no change gives 0.70. A change of insulator was 0.69 eV off for electrons, against 0.64, and 0.87 for holes, against 0.92. Without silica, both were about twice as far off as predicting no change. Against internal photoemission, the conduction edges of insulators other than silica lay 0.5 eV too low on silicon, on average, and 0.5 eV too high on germanium. Barriers for holes were 0.7 eV too high on average, and Al₂O₃'s and HfO₂'s on silicon 0.9 to 2.3 eV too high. Nine of the alloy channels weren't compared, SiGe among them. The channel's gap, which the barrier for electrons subtracts, is unchecked, as are the density, the permittivity and the bonds.", "properties": {}}, "caveats": ["The potential feels no long-range field, and it sets where the ions near the interface end up, and so the interface's dipole. Melting eight pairs again in r²SCAN moved their mean barriers by up to 0.7 eV, and the standard errors leave that out.", "A stack has a gap if r²SCAN gives it over 0.3 eV at its one k-point. The others are averaged in, and the mean is unsound if they are the majority.", "By our own rule, a cell is partly crystallised if its cations' strongest Bragg peak is over half a perfect crystal's. Glassy ones have 0.15 to 0.4 of it, and some lie between.", "The hybrid's gaps of these glasses can miss those of real films by about 2 eV either way. Silica's is 9.9 eV against a measured 8.9 (Afanas'ev and Stesmans, 2000)."], "against_photoemission": "This very pair wasn't compared. In the check's Al₂O₃ on InAs, the insulator's conduction edge over the channel's valence edge is 0.26 eV above one group's measured value, and the barrier for holes is 0.80 eV above what follows from that group's gap of the insulator. This design may miss by another amount.", "percent_of_stacks_with_a_gap": 100.0, "channel_gap_ev": 0.236, "values": {"electron_barrier_ev": 2.378, "hole_barrier_ev": 2.954, "insulator_gap_ev": 5.569, "density_g_cm3": 3.139, "optical_permittivity": 3.646}, "standard_errors_of_sampling": {"electron_barrier_ev": 0.084, "hole_barrier_ev": 0.095, "insulator_gap_ev": 0.058, "density_g_cm3": 0.051, "optical_permittivity": 0.073}, "standard_deviation_between_stacks_ev": 0.231, "with_the_glass_edges_from": {"r2scan": {"electron_barrier_ev": 1.363, "hole_barrier_ev": 1.721}, "hse06": {"electron_barrier_ev": 1.899, "hole_barrier_ev": 2.465}, "dielectric_dependent_pbe0_at_rest": {"electron_barrier_ev": 2.38, "hole_barrier_ev": 3.013}}, "partly_crystallised_but_counted_with_the_rest": {"stacks": "0 of 10", "cells_of_the_glass": "0 of 6"}, "definitions": "The barrier for holes is the channel's valence edge less the insulator's, and that for electrons is the insulator's conduction edge less the channel's. By our own rule, the glass's valence edge passes over one filled level for every 20 anions, which in oxides usually puts it 0.2 to 0.7 eV under the highest, and with nitrogen can put it further. Its conduction edge passes over up to as many empty levels that are spread over fewer than ten atoms.", "run_times": ["r²SCAN and HSE06 on the channel's crystal in our DFT code (8 atoms): 52 s on 16 vCPUs (AMD EPYC).", "melt, quench and vibrations of the glass with PET-MAD, 6 runs (110 atoms): 818 to 1,363 s each on 4 vCPUs (Intel Xeon).", "r²SCAN relaxation of the glass in our DFT code, 6 runs (110 atoms): 114 to 442 s each on 16 vCPUs (AMD EPYC, Intel Xeon).", "levels of the glass in our DFT code, once with HSE06 and twice with dielectric-dependent PBE0, 6 runs (110 atoms): 258 to 387 s each on 16 vCPUs (AMD EPYC, Intel Xeon).", "melt and quench of the insulator on the channel with PET-MAD, 10 runs (265 atoms): 647 to 1,801 s each on 16 vCPUs (AMD EPYC, Intel Xeon).", "r²SCAN relaxation of the stack in our DFT code, 10 runs (265 atoms): 311 to 1,133 s each on 16 vCPUs (AMD EPYC, Intel Xeon)."]}